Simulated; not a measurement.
{"formula": "Gd5Y11O24", "space_group": "P1", "property": "surface energy and band edges", "of": {"face": "(0 0 1)", "terminations": ["Y3O4, with GdO2 at 0.26 Å beneath it as cut", "O, with YO at 0.10 Å, O at 0.22 Å and Y2O at 0.35 Å beneath it as cut"]}, "method": {"name": "r²SCAN on a slab, with HSE06 for the band edges that are marked so", "program": "dft", "known_error": "Magnets with a gap are untested, and on ten faces of other crystals ionisation energies were on average 0.8 eV too low in r²SCAN and 0.4 eV off in HSE06, and up to 1.7 and 1.1 too low."}, "notes": ["The slab was started in the crystal's magnetic order, and no other was tried at the face.", "The band edges are the crystal's own, and leave out the face's states in the gap, which either side may hold.", "The moments are sizes, for each element's outermost atoms, however deep those lie. Each is within a sphere whose radius is about 0.4 of its atom's shortest bond, so a change in that bond at the face changes the value by that alone.", "The cut breaks 12.4 Y–O (2.26 to 2.35 Å) and 2.5 Gd–O (2.27 to 2.28 Å) bonds per nm², for the two new faces together.", "The slab's two sides differ, so its energy and stress are their means, and any pair of numbers is in the order of the terminations.", "The slab's atoms weren't shaken in DFT, so any distortion that orders the orbitals at the face may have been missed. In our tests with a U on six faces whose ions have a choice of orbitals, shaking lowered two surface energies, by 12 and 23%.", "The slab is bare and stoichiometric. A learned potential (PET-OMat, with Tb for Gd) chose its cut and starting positions, from which r²SCAN relaxed it, with its middle held. A reconstruction may have been missed.", "The remaining notes are on the crystal's structure and ground state.", "The gap in r²SCAN is typically 20 to 30% too narrow, by our tests.", "r²SCAN can choose the wrong magnetic order, or give one to a crystal that really has none."], "caution": "Some of these results are doubtful; see the notes after them.", "values": {"mean_surface_energy_J_per_m2": 1.31, "ionisation_energy_eV": [4.91, 5.1], "electron_affinity_eV": [0.61, 0.81], "ionisation_energy_hse06_eV": [5.66, 5.86], "electron_affinity_hse06_eV": [0.23, 0.43], "filled_surface_states_above_valence_top_eV": 0.26, "empty_surface_states_below_conduction_bottom_eV": 0.62, "mean_tensile_surface_stress_averaged_over_directions_N_per_m": 0.2, "outer_atoms_move_out_from_slab_middle_A": [{"Y": -0.19, "O": {"least": -0.26, "greatest": -0.02}}, {"O": -0.08}], "moment_within_spheres_of_topmost_atoms_μB": [{"Gd": 6.83}, {"Gd": 6.82}], "their_moment_within_spheres_in_the_crystal_μB": [{"Gd": 6.85}, {"Gd": 6.84}]}, "structure": {"cell": {"a": 9.228, "b": 9.244, "c": 9.245, "alpha": 109.54, "beta": 109.39, "gamma": 109.44}, "sites": [["Gd", "1a", 0, 0, 0], ["Gd", "1a", 0.0315, 0.749, 0.2183], ["Gd", "1a", 0.3143, 0.7803, 0.0315], ["Gd", "1a", 0.7489, 0.2802, 0.9668], ["Gd", "1a", 0.8125, 0.7807, 0.5308], ["Y", "1a", 0.0319, 0.2493, 0.716], ["Y", "1a", 0.065, 0.5633, 0.5007], ["Y", "1a", 0.2503, 0.2829, 0.4686], ["Y", "1a", 0.2818, 0.0312, 0.7486], ["Y", "1a", 0.283, 0.5313, 0.2512], ["Y", "1a", 0.4971, 0.4965, 0.9981], ["Y", "1a", 0.5307, 0.8125, 0.7818], ["Y", "1a", 0.5318, 0.3134, 0.2823], ["Y", "1a", 0.5645, 0.0647, 0.4996], ["Y", "1a", 0.7793, 0.5295, 0.7479], ["Y", "1a", 0.782, 0.032, 0.2505], ["O", "1a", 0.011, 0.3024, 0.4891], ["O", "1a", 0.0134, 0.488, 0.2212], ["O", "1a", 0.0224, 0.0033, 0.2646], ["O", "1a", 0.0449, 0.8022, 0.4822], ["O", "1a", 0.0487, 0.7673, 0.9748], ["O", "1a", 0.055, 0.0452, 0.7913], ["O", "1a", 0.2385, 0.4962, 0.9794], ["O", "1a", 0.2532, 0.2635, 0.2114], ["O", "1a", 0.2717, 0.7927, 0.7793], ["O", "1a", 0.2926, 0.2701, 0.7174], ["O", "1a", 0.3157, 0.8015, 0.2938], ["O", "1a", 0.3243, 0.5628, 0.5211], ["O", "1a", 0.5089, 0.0179, 0.7049], ["O", "1a", 0.5105, 0.2914, 0.5208], ["O", "1a", 0.5167, 0.2577, 0.0189], ["O", "1a", 0.5449, 0.0649, 0.2408], ["O", "1a", 0.5501, 0.5704, 0.2779], ["O", "1a", 0.5549, 0.7594, 0.0105], ["O", "1a", 0.7365, 0.7567, 0.7376], ["O", "1a", 0.7474, 0.5405, 0.9865], ["O", "1a", 0.7709, 0.9916, 0.4775], ["O", "1a", 0.7888, 0.0697, 0.0213], ["O", "1a", 0.8123, 0.5172, 0.5094], ["O", "1a", 0.8236, 0.3031, 0.7574]], "relaxed_in": "r²SCAN", "starting_structure": "a guess, made by putting other elements into another crystal's structure, and relaxing or resizing it with learned potentials", "slab": {"atoms": 120, "thickness_A": 22.7, "surface_cell": {"a": 9.23, "b": 9.24, "gamma": 109.4}}}, "ground_state": {"method": "r²SCAN", "program": "dft", "energy_above_hull_meV_per_atom": 1, "magnetic_order": "ferrimagnetic", "kind_of_order_is_decided_in_this_method": false}, "notes_on_the_results": {"notes": ["The lowest of the face's empty states lies only 1.23 eV under the lower of the two vacuum levels. If it's on that side, it may reach well outside the face.", "Another cut of this face gives 1.29 J/m², as the mean of its two sides.", "The remaining notes are on the crystal's structure and ground state.", "The magnetic order is undecided, since the lowest states are too close to rank with confidence.", "The gap depends on the order: in r²SCAN and on the same k-points, another state, with opposed spins and no net moment, has a gap that is 0.05 eV wider."]}, "run_times": {"this_property": ["The learned potential PET-OMat, first guess at the structure, which DFT may not use (40 atoms): 13 s on 4 vCPUs (AMD EPYC).", "The learned potential PET-OMat, screening and relaxations of candidate slabs, 4 runs: from 84 s (at most 96 atoms, 1 face) to 4.8 min (at most 200 atoms, 7 faces) on 16 vCPUs (AMD EPYC), summing to 12 min.", "r²SCAN single point, 23 runs (spin-polarised): from 49 s (40 atoms, 32 k-points) to 11 min (240 atoms, 4 k-points, cell with vacuum) on 16 vCPUs (AMD EPYC), summing to 71 min.", "r²SCAN relaxation in a fixed cell, 9 runs (4 k-points, spin-polarised, cell with vacuum): from 1.8 min (80 atoms, 4 steps) to 7.6 min (160 atoms, 5 steps) on 16 vCPUs (AMD EPYC), summing to 28 min.", "r²SCAN relaxation in a fixed cell (240 atoms, 4 k-points, spin-polarised, cell with vacuum, 5 steps): 8.8 min on 32 vCPUs (AMD EPYC).", "r²SCAN single point with band energies, 7 runs (spin-polarised): from 20 s (40 atoms, 2×2×2 k-mesh, bands at 1 k-point) to 28 min (240 atoms, 4 k-points, bands at 14 k-points, cell with vacuum) on 16 vCPUs (AMD EPYC), summing to 60 min.", "HSE06 single point with band energies (40 atoms, 2×2×2 k-mesh, bands at 1 k-point, spin-polarised): 76 s on 32 vCPUs (AMD EPYC).", "HSE06 single point, 5 runs (spin-polarised, cell with vacuum): from 4.7 min (80 atoms, 4 k-points) to 6.6 min (160 atoms, 1 k-point) on 16 vCPUs (AMD EPYC), summing to 26 min.", "Together these used 58 vCPU-hours.", "These runs were for 5 cuts of its faces together."]}}